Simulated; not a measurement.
{"formula": "Cu3SbTe4", "space_group": "I-42m", "property": "relaxed structure and formation energy", "method": {"name": "r²SCAN+rVV10", "program": "dft", "known_error": "On compounds with a large volume per atom in our tests, it missed measured formation enthalpies by 0.06 eV per atom and volumes by 1.7% on average. Its competing phases and elements may have used one too. Put on one zero, their energies agreed within 0.13 meV per atom in nine of ten, but about one magnetic run in fifty ended in another state."}, "notes": ["A learned potential took the relaxation's first steps, and DFT finished it. No distortion of lower symmetry was looked for, except any that an order of spins or orbitals brings, so the crystal may be unstable against one.", "The values with spin–orbit coupling rest on a further run, with no atom moved. All the others leave it out.", "The hull is built from a list of measured and predicted phases of these elements, in the same method. Most of those were relaxed by a learned potential and then loosely by DFT, which in a few left the potential's cell as it was.", "In our tests the cohesive energies of 22 transition metals missed by 0.4 eV per atom on average, and a compound carries its elements' errors in proportion.", "The states at the Fermi level are averaged over about 0.1 eV.", "A label such as Cu1 counts that element's sites, in the structure's order.", "The formation energy is relative to fcc Cu, rhombohedral Sb and trigonal Te.", "r²SCAN+rVV10 puts Cu's and Ag's filled d levels too high, so such a compound's gap is typically 0.6 to 1.1 eV too narrow, and can close."], "structure": {"cell": {"a": 6.049, "c": 11.995}, "sites": [["Cu", "2a", 0, 0, 0], ["Cu", "4d", 0, 0.5, 0.25], ["Sb", "2b", 0, 0, 0.5], ["Te", "8i", 0.2297, 0.2297, 0.136]], "relaxed_in": "r²SCAN+rVV10", "before_relaxation": {"source": "a calculated one from the Alexandria database", "space_group": "I-42m", "cell": {"a": 6.135, "c": 12.181}, "sites": [["Cu", "2a", 0, 0, 0], ["Cu", "4d", 0, 0.5, 0.25], ["Sb", "2b", 0, 0, 0.5], ["Te", "8i", 0.229, 0.229, 0.1361]]}}, "values": {"formation_energy_eV_per_atom": -0.064, "energy_above_hull_meV_per_atom": 28, "cohesive_energy_eV_per_atom": 3.21, "band_gap_eV": 0.0, "states_at_fermi_level_per_eV_per_atom": 0.25, "unenhanced_sommerfeld_coefficient_mJ_per_K2_per_mol_of_atoms": 0.6, "density_g_per_cm3": 6.23, "volume_Å3_per_atom": 27.43, "magnetic_order": "none", "formation_energy_with_spin_orbit_eV_per_atom": -0.061, "band_gap_with_spin_orbit_eV": 0.0, "states_at_fermi_level_with_spin_orbit_per_eV_per_atom": 0.23, "dimensions_of_bonding": 3, "is_polar": false, "nearest_neighbours_Å": {"Cu–Te": 2.54, "Sb–Te": 2.83}, "neighbours": {"Cu1": "4 Te at 2.55 Å [CuTe₄ tetrahedron, angles 101 to 114°]", "Cu2": "4 Te at 2.54 Å [CuTe₄ tetrahedron, angles 107 to 115°]", "Sb": "4 Te at 2.83 Å [SbTe₄ tetrahedron]", "Te": "3 Cu (2 at 2.54 and 1 at 2.55 Å) and 1 Sb at 2.83 Å"}, "lowest_mixture_of_other_formulas": [{"formula": "Cu5Te4", "space_group": "Pmm2", "share_of_atoms": 0.562, "formation_energy_eV_per_atom": -0.076, "structure_is_from": "our own calculations"}, {"formula": "Sb2Te3", "space_group": "R-3m", "share_of_atoms": 0.312, "formation_energy_eV_per_atom": -0.128, "structure_is_from": "the Materials Project"}, {"formula": "CuTe", "space_group": "Pmmn", "share_of_atoms": 0.125, "formation_energy_eV_per_atom": -0.069, "structure_is_from": "the Materials Project"}], "energy_above_that_mixture_meV_per_atom": 28}, "notes_on_the_results": {"notes": ["Learned potentials relaxed some other structures of this formula and put them higher, and DFT didn't calculate them, so one may still be lower. The nearest is in space group Pmn2_1, and is estimated to lie about 10 meV per atom higher.", "The relaxed crystal is itself among the listed phases, one built by analogy with a form of Cu₃SbSe₄.", "No lower state came from starting with parallel spins.", "It has no gap, as the valence and conduction bands overlap, by at least 0.61 eV.", "With spin–orbit coupling it has no gap, as the valence and conduction bands overlap by at least 0.59 eV. Without it there is none, as they overlap by at least 0.61 eV. The two overlaps come from different k-points, so a change in them needn't all be the coupling's."]}, "run_times": {"relaxation_and_ground_state": ["The learned potential PET-MAD, first guess at the structure, which DFT may not use (8 atoms): 13 s on 4 vCPUs (Intel Xeon).", "r²SCAN+rVV10 single point, 5 runs (8 atoms): from 8 s (147 k-points, light settings) to 35 s (147 k-points, spin-polarised, light settings) on 4 vCPUs, summing to 86 s.", "r²SCAN+rVV10 relaxation (8 atoms, 200 k-points, 5 steps): 10 s on 16 vCPUs (AMD EPYC).", "r²SCAN+rVV10 single point with band energies, 4 runs (8 atoms, 200 k-points): from 20 s (bands at 22 k-points) to 3.9 min (bands at 302 k-points) on 4 vCPUs, summing to 5.3 min.", "r²SCAN+rVV10 single point with density of states (8 atoms, 5×5×5 k-mesh, 10×10×10 k-mesh for the density of states): 20 s on 4 vCPUs (Intel Xeon 6975P-C).", "r²SCAN+rVV10+SOC single point with density of states (8 atoms, 5×5×5 k-mesh, 10×10×10 k-mesh for the density of states): 62 s on 4 vCPUs (AMD EPYC 9R05).", "r²SCAN+rVV10+SOC single point with band energies (8 atoms, 5×5×5 k-mesh, bands at 10 k-points): 46 s on 4 vCPUs (Intel Xeon 6975P-C).", "Together these used 39 vCPU-minutes."]}}